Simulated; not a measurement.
{"property": "adsorption energy", "adsorbate": "HCOOH", "adsorbate_name": "formic acid", "adsorbate_formula": "CH2O2", "surface": "TiN(111), with a full layer of O in the places of the next N, and H on one O in three", "series": ["Adsorption of the carboxylic acids, RCOOH, on TiN(111), with a full layer of O in the places of the next N, and H on one O in three, changing the group R", "Adsorption of HCOOH on the metals, nitrides and oxides that meet in selective deposition, changing the surface", "Adsorption of HCOOH on TiN(111), changing how the surface is ended"], "definition": "The energy of the slab with one adsorbate, less those of the relaxed clean slab and the free adsorbate, so that a negative one means binding. It has no zero-point, thermal or spin–orbit term.", "method": "Plane-wave PAW DFT, with a dipole correction and Gaussian smearing of 0.2 eV, extrapolated to none. r²SCAN+rVV10 relaxed the slabs at a cutoff of 570 eV with a shifted 2×2 mesh, and their energies are single points with a shifted 3×3 mesh. rev-vdW-DF2 and vdW-DF2 each relaxed the lowest structure and its references again, with no search of its own (so a looser form may be lower in it) and with the slab scaled to its own lattice, at 510 eV (570 for vdW-DF2). The free adsorbate is in a box, at Γ with 0.01 eV of smearing. The DFT code's cutoffs are the middle of a smooth edge, and its single points have its search for lower electronic states. The slab's runs have no spin.", "slab": "The slab was cut from the bulk crystal, with 7 atomic layers, of which 4 are Ti. The lowest 3 are held at the bulk's places. A held layer of O covers its back. Its cell has 48 Ti, 36 N, 24 O and 4 H, and one adsorbate on one side, which is 1.08 per nm².", "search": "The learned potential PET-MAD with D3 and another learned potential proposed poses from 208 starts and 48 further moves. DFT took a few steps in 10 trials, and went on to relax 5. The search was for the whole molecule, and didn't look for its reactions, whose products may lie much lower. Starts were put in contact, so a barrier may lie between the gas and a structure here.", "known_errors": "This sort of face wasn't checked against measurements. On others r²SCAN+rVV10 mostly bound small adsorbates too strongly, with mean errors of 23% for atoms, radicals and CO on bare metals, 31% for other molecules there and 41% on bare conducting compounds. Against the RPA on its own structures, on Cu, Ru, Mo and TiN, r²SCAN+rVV10 bound molecules more strongly by 0.42 eV on average (44%, in 38 cases), and atoms and radicals by 0.45 eV (12%, in 17). rev-vdW-DF2 did so by 21% and 13%. In 70 random cases, two searches that were at least as thorough as this one differed by over 0.05 eV in five (by up to 1.2 eV, or about 50%), and in a sixth only one of them found a minimum with the molecule whole. So a lower structure is missed in a few per cent or more. In 25 cases, 1.3 to 2 times the area moved the energy by 0.02 eV on average (1%), and 0.19 at most. On ten metallic faces two more held layers moved CO's and O's energies by 0.06 eV on average (2%), and by 0.13 at most.", "notes": ["The full, ordered layer is an idealised ending."], "adsorption_energy_eV": {"r²SCAN+rVV10": -0.94, "rev-vdW-DF2": -0.88, "vdW-DF2": -0.77}, "agreement": "The 3 functionals agree on the sign. They span 0.17 eV, or 18% of r²SCAN+rVV10's value.", "log10_of_the_desorption_rate_per_s": {"about": "Only an estimate, which takes the binding energy for the barrier. Its prefactor of 1e16 per second is assumed, and could be off by two or three powers of ten. Each 0.1 eV of error in the energy is about another, and r²SCAN+rVV10 mostly binds too strongly, so the true rate is probably higher, and may lie outside the range. A reaction may come first.", "150 °C": {"r²SCAN+rVV10": 5, "range_over_the_functionals": [5, 7]}, "300 °C": {"r²SCAN+rVV10": 8, "range_over_the_functionals": [8, 9]}}, "in_r²SCAN+rVV10": {"geometry": {"about": "A bond here is a distance within 0.4 Å of the sum of two covalent radii, or 0.3 Å with H.", "binding": "No atom of it is within bonding distance of the surface. It donates 1 hydrogen bond and accepts 1 hydrogen bond.", "hydrogen_bonds_ang": [{"adsorbate O–H···O": 1.53}, {"surface O–H···O": 1.64}], "height_of_its_lowest_O_over_the_outermost_O_ang": 2.38, "its_most_changed_bonds_free_and_adsorbed_ang": {"O–H": [[0.97, 1.024]], "C–O": [[1.343, 1.308], [1.197, 1.216]], "C–H": [[1.098, 1.098]]}, "largest_move_in_the_slab_but_for_H_ang": {"Ti": 0.05}, "shortest_distance_to_its_periodic_images_ang": 8.26}, "parts_of_the_energy_eV": {"straining_the_slab": 0.11, "straining_the_adsorbate": 0.12, "joining_the_two_in_those_shapes": -1.17}, "rVV10's_term_within_the_whole_eV": -0.18, "bader_charges_e": {"net_on_the_adsorbate's_atoms": -0.02, "at_its_closest_bonds_before_and_after": {"adsorbate H (which had bonds to 1 O)": [0.59, 0.65], "surface O (which had bonds to 3 Ti)": [-1.23, -1.28], "surface H (which had bonds to 1 O)": [0.61, 0.67], "adsorbate O (which had bonds to 1 C)": [-1.21, -1.24]}}, "dipole_of_the_free_adsorbate_debye": 1.55, "work_function_clean_and_covered_eV": [3.53, 3.72], "d_band_centre_of_the_clean_site_from_the_fermi_level_eV": {"Ti": 0.76}, "vibrations": {"about": "Harmonic and unscaled. The slab is fixed. Modes against the surface are rough, and those under 100 cm⁻¹ aren't listed.", "free_per_cm": [3706, 3030, 1809, 1400, 1300, 1117, 1044, 693, 631], "adsorbed_per_cm": [3026, 2645, 1714, 1441, 1403, 1255, 1098, 1019, 707, 249, 234, 170], "change_of_zero_point_energy_on_adsorption_eV": 0.03}, "other_relaxed_structures": [{"binding": "No atom of it is within bonding distance of the surface. It accepts 1 hydrogen bond.", "energy_from_the_same_zero_eV": -0.57}], "structure": {"about": "In Å, from the slab's nearest atom, with z along the outward normal.", "cell_ang": [[10.347, 0.0, 0.0], [-5.174, 8.961, 0.0], [0.0, 0.0, 27.0]], "adsorbate": ["O 0.89 0.05 2.38", "C 0.92 1.22 2.97", "O 0.48 2.27 2.54", "H 0.47 0.10 1.45", "H 1.38 1.16 3.97"], "nearest_atoms_of_the_slab": ["O 0.00 0.00 0.00", "H 0.09 2.77 1.03", "H 2.54 -1.48 1.05", "O 0.00 2.96 0.06", "Ti 0.90 1.45 -1.09", "O 2.57 1.48 -0.03", "O 2.57 -1.50 0.09", "Ti 0.79 -1.51 -1.07", "Ti -1.70 0.06 -1.05", "O -0.01 -2.99 -0.03", "H -2.61 -1.52 1.05", "O -2.59 1.48 -0.03", "O -2.59 -1.50 0.08"]}}, "as_the_other_functionals_relaxed_it": {"rev-vdW-DF2": {"lattice_longer_by_percent": 0.1, "distance_from_its_H_to_Ti_ang": 3.0}, "vdW-DF2": {"lattice_longer_by_percent": 2.5, "distance_from_its_H_to_Ti_ang": 3.07}}, "orbital_levels_from_the_vacuum_eV": {"about": "An empty level within 1.2 eV of the vacuum is left out.", "r²SCAN+rVV10": {"free_adsorbate": {"highest_filled": -7.23}}}, "runs_below": "They are those on the slab with its adsorbate, and any that ran out of memory. The references' had like inputs, and are left out with their warnings. The first steps were stopped after six on purpose, which the DFT code can call a failure.", "run_times": ["relaxations with a learned potential, and not DFT (117 atoms): 29 s on one shared H100.", "search for poses with the learned potential PET-MAD-S 1.6.0 and D3 (117 atoms): 1,271 s on 16 vCPUs (AMD EPYC).", "r²SCAN+rVV10 first steps from several poses in the DFT code, 3 runs (117 atoms): 234 to 490 s each on 8 vCPUs (AMD EPYC).", "r²SCAN+rVV10 relaxation, 5 runs (117 atoms): 55 to 224 s each on 8 vCPUs (AMD EPYC).", "r²SCAN+rVV10 forces at displaced structures, for vibrations, in the DFT code (117 atoms): 1,404 s on 8 vCPUs (AMD EPYC).", "r²SCAN+rVV10 single point, 4 runs (117 atoms): 305 to 496 s each on 8 vCPUs (AMD EPYC, Intel Xeon).", "rev-vdW-DF2 relaxation (117 atoms): 187 s on 8 vCPUs (AMD EPYC).", "rev-vdW-DF2 single point (117 atoms): 132 s on 8 vCPUs (Intel Xeon).", "vdW-DF2 relaxation (117 atoms): 437 s on 8 vCPUs (AMD EPYC).", "vdW-DF2 single point (117 atoms): 138 s on 8 vCPUs (AMD EPYC)."]}